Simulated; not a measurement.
{"formula": "K3Zn2F7", "space_group": "I4/mmm", "property": "point defect", "of": {"defect": "V on Zn's site"}, "method": {"name": "r²SCAN supercell at one k-point, searched from several starting structures in PBEsol, corrected for its size, and set against HSE06's band edges", "program": "VASP 6.6.1, with our DFT code for the band edges and the permittivity, and pydefect 0.10.1 for the correction", "known_error": "Twenty-nine levels of Ti to Cu, nearly all in tetrahedral semiconductors, were 0.2 eV from measured ones on average, but both in gaps of over 3.5 eV were 0.8 too high; formation energies were 0.5 eV off for Schottky and Frenkel pairs, nearly all in halides, and a like calculation of neutral oxygen vacancies was 0.8 eV off."}, "notes": ["Charges from +3 to −1 were calculated, in a supercell of 108 atoms whose images lie 12.1 Å apart. There, at one mean-value k-point, away from Γ, VASP relaxed 25 defect structures with PBEsol, and then, with r²SCAN, the best at each charge that the defect held. A relaxation stops, often at its first step in the second functional, once it is predicted to gain under 4 meV more in the first or 8 meV in the second, and that gain is counted. One that runs out of steps may have up to 50 meV left. The size correction (after Kumagai and Oba) uses a static permittivity of 5.9 to 8.2 by axis.", "Only the nearest neighbours are listed, so longer bonds may be left out.", "The remaining notes are on the crystal's structure and ground state.", "The gap of a halide in r²SCAN is typically 25 to 35% too narrow, by our tests."], "caution": "Some of these results are doubtful; see the notes after them.", "values": {"stable_charges": null, "transition_levels": null, "formation_energy_with_fermi_level_at_valence_band_top_eV": null, "formation_energy_with_fermi_level_in_mid_gap_eV": null}, "structure": {"cell": {"a": 4.05, "c": 21.085}, "sites": [["K", "2a", 0, 0, 0], ["K", "4e", 0, 0, 0.1844], ["Zn", "4e", 0, 0, 0.4035], ["F", "2b", 0, 0, 0.5], ["F", "4e", 0, 0, 0.3083], ["F", "8g", 0, 0.5, 0.0949]], "relaxed_in": "r²SCAN", "starting_structure": "a measured one from the Crystallography Open Database"}, "ground_state": {"method": "r²SCAN", "program": "our DFT code", "energy_above_hull_meV_per_atom": 0, "magnetic_order": "none"}, "notes_on_the_results": {"notes": ["The band edges are HSE06's, by our DFT code, 6.6 eV apart. Aligned by the mean electrostatic potential, HSE06's valence-band top lies 1.32 eV below r²SCAN's, and its conduction-band bottom 0.42 eV above r²SCAN's, whose gap is 4.89 eV with the supercell's settings. Unless it is said below, a deep level stays put while those edges move, so its depth changes by that edge's shift.", "The defect's levels aren't settled, since at a charge of +3, +2 and −1 a run didn't finish or didn't settle.", "The study goes on without counting those runs of the defect, so none of the numbers below is settled. That leaves no calculated state at a charge of +3 and −1, though one there may be stable. It may lie far lower, so any formation energy below may be far too high, and any charge beyond those that were calculated is a guess. As the Fermi level rises through the gap, the defect's charge goes from +2 to +1, then 0. (+2/+1) lies 1.68 eV above the valence-band top and 4.95 eV below the conduction-band bottom. (+1/0) lies 4.29 eV above the valence-band top and 2.33 eV below the conduction-band bottom.", "At a charge of +2, with one unpaired electron and 90% of the atoms' spin on one V, it has 6 F at 1.82 to 1.88 Å, where Zn had 6 F at 2.01 to 2.04 Å. At a charge of +1, with two unpaired electrons and 97% of the atoms' spin on one V, it has 6 F at 1.93 to 1.98 Å, where Zn had 6 F at 2.01 to 2.04 Å. At a charge of 0, with three unpaired electrons and 97% of the atoms' spin on one V, it has 6 F at 2.07 Å, where Zn had 6 F at 2.01 to 2.04 Å.", "Formation energy, not settled: −0.47 eV with the Fermi level in mid-gap (−5.46 eV at the valence-band top and 0.52 eV at the conduction-band bottom), under the conditions of growth that favour the defect most, with chemical potentials, counted from the elements at 0 K, of −1.78 eV for V and 0.00 eV for Zn, in equilibrium with elemental Zn, solid K₄Zn₃F₁₀ from Alexandria and solid K₃VF₆ (structure by analogy). Where the energy is below zero, the defect would form until it had moved the Fermi level.", "At a charge of 0 the defect can capture a hole from the valence-band top, which frees 4.29 eV. Its luminescence isn't settled, since its levels aren't, so these numbers are only for information. The atoms then move, by 2.1 amu^½ Å in mass-weighted distance, and give 1.80 eV to phonons, so the emission peaks at 2.49 eV. Of that relaxation, 0.53 eV is the correction for the cell's size, mostly for the ions' polarisation beyond it. The motion and its forces are only those within the cell. By the forces that set off that motion, the phonons' mean energy is 53 meV, and so the Huang–Rhys factor is 34. That makes the band 0.73 eV wide at half its height in the cold, and 0.83 eV at 300 K. The two states' parabolas cross 0.86 eV up, which is the classical barrier to capture without light. Any error in HSE06's gap passes into these energies.", "At a charge of +3, +2 and −1 at least one starting structure didn't settle, or rearranged the whole cell, and is left out. Where V has a partly filled d or f shell, its levels are less sure, since r²SCAN misplaces such a shell."]}, "run_times": {"this_property": ["Our DFT code, r²SCAN single point (12 atoms, 64 k-points): 5 s on 4 vCPUs (Intel Xeon 6975P-C).", "Our DFT code, HSE06 single point with band energies (12 atoms, 49 k-points, bands at 2 k-points): 28 s on 16 vCPUs (AMD EPYC).", "Our DFT code, r²SCAN single point with band energies (12 atoms, 147 k-points, bands at 4 k-points): 5 s on 4 vCPUs (Intel Xeon 6975P-C).", "Our DFT code, r²SCAN DFPT Γ-point phonons, permittivity and Born charges with their ground state (12 atoms, 64 k-points, further k-points of its own for the field's response): 53 s on 4 vCPUs (Intel Xeon 6975P-C).", "pydefect, finite-size charge corrections, 20 runs: 3 s each on 4 vCPUs (AMD EPYC), summing to 60 s.", "Its runs, timed or not, include those on the perfect crystal, and any on an element, but not those behind its hull of competing phases."]}}